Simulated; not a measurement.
{"formula": "SrSnO3", "space_group": "I4/mcm", "property": "Raman spectrum", "method": {"name": "harmonic modes at Γ, from force constants, Born charges and Raman tensors by perturbation theory in r²SCAN, with Placzek's formula for a powder's areas at 532 nm and 300 K, off resonance", "program": "The DFT code, with our own scripts for the modes, their symmetries and their areas", "known_error": "In our tests on 40 insulators, half of 110 measured Raman lines were met within 1.4%, and nine in ten within 7%; none of those crystals had an imaginary mode at Γ."}, "notes": ["Strongest means of largest area. Widths aren't calculated, and a narrow line may stand taller.", "A mode whose frequency is imaginary or zero has no Raman strength.", "Only a few kinds of bond are examined in naming a mode's motion, so it may also stretch others.", "A negative frequency is an imaginary one.", "The values leave out spin–orbit coupling.", "The remaining notes are on the crystal's structure and ground state.", "A real form can lie above another if it is made at high pressure or temperature. DFT can also misrank two forms, as r²SCAN puts rutile above anatase, and hcp Co above bcc.", "The gap in r²SCAN is typically 20 to 30% too narrow, by our tests."], "caution": "Some of these results are doubtful; see the notes after them.", "structure": {"cell": {"a": 5.675, "c": 8.225}, "sites": [["Sr", "4b", 0, 0.5, 0.25], ["Sn", "4c", 0, 0, 0], ["O", "4a", 0, 0, 0.25], ["O", "8h", 0.1979, 0.6979, 0]], "relaxed_in": "r²SCAN", "starting_structure": "a calculated one from the Materials Project"}, "values": {"lines_allowed_by_symmetry": 7, "strongest_line_cm-1": null, "strongest_line_percent_of_area": null, "strongest_line_efficiency_1e-9_per_cm_per_sr": null, "total_efficiency_1e-9_per_cm_per_sr": null, "lines": [{"frequency_cm-1": -73, "symmetry": "Eg", "area_percent_of_strongest": null, "kinetic_energy_and_motion": "O 90%"}, {"frequency_cm-1": 139, "symmetry": "Eg", "area_percent_of_strongest": null, "kinetic_energy_and_motion": "Sr 89%"}, {"frequency_cm-1": 148, "symmetry": "B2g", "area_percent_of_strongest": null, "kinetic_energy_and_motion": "Sr 100%"}, {"frequency_cm-1": 239, "symmetry": "A1g", "area_percent_of_strongest": null, "kinetic_energy_and_motion": "O 100%"}, {"frequency_cm-1": 369, "symmetry": "Eg", "area_percent_of_strongest": null, "kinetic_energy_and_motion": "O 99%"}, {"frequency_cm-1": 404, "symmetry": "B2g", "area_percent_of_strongest": null, "kinetic_energy_and_motion": "O 100%"}, {"frequency_cm-1": 521, "symmetry": "B1g", "area_percent_of_strongest": null, "kinetic_energy_and_motion": "O 100%; stretches Sn–O"}], "optical_modes_by_where_symmetry_allows_them": {"Raman": "A1g + B1g + 2B2g + 3Eg", "infrared": "3A2u + 5Eu", "neither Raman nor infrared": "A1u + 2A2g + B1u"}, "mean_electronic_permittivity": 3.96}, "ground_state": {"method": "r²SCAN", "program": "dft", "energy_above_hull_meV_per_atom": 7, "magnetic_order": "none"}, "notes_on_the_results": {"notes": ["By the unsettled areas, the line of largest area above 50 cm⁻¹, at 239 cm⁻¹ and of symmetry A1g, has an efficiency of 84.0 × 10⁻⁹ per cm and steradian, and 78% of the area of all the lines above 50 cm⁻¹. Together, they have 108 × 10⁻⁹ per cm and steradian.", "No strongest line or area counts as a value, since the structure is unstable as calculated.", "In the vibration at 239 cm⁻¹, with the largest move of an atom taken as 0.1 Å, the first-order changes of length include 0.00 to +0.02 Å for Sn–O (2.05 to 2.06 Å long) and −0.06 to 0.00 Å for Sr–O (2.60 to 2.84 Å long, and changing most at 2.60).", "For the three strongest lines by the unsettled areas, the sites with at least 15% of the kinetic energy are: O2 (100%) in the A1g line at 239 cm⁻¹; Sr (89%) in the Eg line at 139 cm⁻¹; Sr (100%) in the B2g line at 148 cm⁻¹. An element's sites are numbered in the structure's order.", "With a least direct gap of only 2.57 eV in r²SCAN, the Raman strengths are rough, and in our test a gap of 1.2 eV gave ZnO the wrong strongest line. They grow fast as a gap narrows, so any error in the gap shows in them, and a laser of 2.33 eV that is near the real gap, or above it, gives other strengths, by resonance.", "An imaginary frequency means that in r²SCAN the crystal would distort along that vibration. Moving the atoms along the vibration at 73i cm⁻¹ would lower the space group to C2/c or C2/m, or further, depending on how its components are combined.", "Its harmonic spectrum, by frozen waves, has a mode of 73i cm⁻¹ at Γ, so the crystal may distort at 0 K, and all of this is for the undistorted structure.", "The remaining notes are on the crystal's structure and ground state.", "The crystal lies 7 meV per atom above another structure of this formula, a measured one (COD 9014162) in space group Pnma."]}, "run_times": {"this_property": ["r²SCAN DFPT Γ-point phonons, permittivity and Born charges with their ground state (10 atoms, 5×5×5 k-mesh, further k-points of its own for the field's response): 19 s on 16 vCPUs (AMD EPYC).", "r²SCAN DFPT Raman tensors and χ⁽²⁾ with their ground state (10 atoms, 4×4×4 k-mesh, 6×6×6 k-mesh for the density and further k-points of its own for the field's response): 42 s on 16 vCPUs (AMD EPYC).", "Together these used 16 vCPU-minutes."]}}